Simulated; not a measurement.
{"formula": "Ba3SrIn2", "space_group": "Pmc2_1", "property": "a calculation that gave no result", "of": {"calculation": "the spins' linear response", "settings": {"transition": "Néel", "functional": "r2SCAN"}}, "method": {"name": "the spins' linear response, for the crystal as relaxed in r²SCAN", "program": "dft"}, "caution": "The crystal's structure or ground state is in some doubt; see the notes after the results.", "structure": {"cell": {"a": 5.883, "b": 10.968, "c": 8.051}, "sites": [["Ba", "2a", 0, 0.0615, 0], ["Ba", "2a", 0, 0.3241, 0.3514], ["Ba", "2b", 0.5, 0.1769, 0.7002], ["Sr", "2b", 0.5, 0.4419, 0.0478], ["In", "2a", 0, 0.36, 0.7983], ["In", "2b", 0.5, 0.1484, 0.251]], "relaxed_in": "r²SCAN", "starting_structure": "a calculated one from the Alexandria database"}, "ground_state": {"method": "r²SCAN", "program": "dft", "energy_above_hull_meV_per_atom": 16, "magnetic_order": "antiferromagnetic", "kind_of_order_is_decided_in_this_method": false}, "notes_on_the_results": {"notes": ["The calculation in r²SCAN gave no ordering temperature. The response couldn't be completed, as happens where a moment dies on the finer mesh or the state is unstable, so there are no values.", "The remaining notes are on the crystal's structure and ground state.", "The magnetic order is undecided, since the lowest states are too close to rank with confidence. Only some starts reach its moments, and DFT often gives such a metal moments that the real one lacks, so this one's may not be real."]}, "run_times": {"this_calculation": ["r²SCAN single point (24 atoms, 16 k-points, spin-polarised, light settings): 32 s on 16 vCPUs (AMD EPYC).", "r²SCAN single point with exchange couplings, stopped by an error (24 atoms, 108 k-points, spin-polarised): 12 min on 32 vCPUs (AMD EPYC).", "Together these used 6.6 vCPU-hours."]}}